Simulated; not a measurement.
{"formula": "Y3RuPt2In2Sn", "space_group": "Amm2", "property": "Mössbauer parameters", "of": {"nucleus": "119Sn"}, "method": {"name": "r²SCAN", "program": "dft", "known_error": "In our tests its isomer shifts missed 27 measured ones by 0.12 mm/s on average, and its splittings were typically a quarter off, and too large for tin(II)."}, "notes": ["The parameters are for atoms at rest. Velocities are for the γ ray of 23.87 keV. The splitting has the sign of eQVzz, for the excited level's tabulated quadrupole moment Q of −132 mb (Stone, IAEA, INDC(NDS)-0833, 2021).", "The hyperfine field rests on the calculated magnetic order, leaves out its orbital and dipolar parts, and isn't given as a value. At Sb in Pd₂MnSb it was 15% too large (Phys. Rev. C 13, OSTI 7362589).", "The isomer shift is against CaSnO₃ or SnO₂, from the density at the nucleus by a straight line that is fitted to the measured shifts of 27 sites. How well it ranks similar crystals hasn't been tested.", "Spin–orbit coupling is left out, which can move the gradients at and beside Pt, In and Sn. In our tests it moved some heavy elements' by next to nothing, and Bi's in Bi₂Se₃ by over half.", "The gradients are those of the magnetic state, whose order, uneven filling of the orbitals or slight distortion can give a site a gradient or an asymmetry that the structure's symmetry forbids.", "The remaining notes are on the crystal's structure and ground state.", "The magnetic orders were compared without spin–orbit coupling, which is strong on Ru, and can change which is lowest.", "r²SCAN can give a metal moments that are too large, or that the real one lacks, and can choose the wrong order."], "caution": "The crystal's structure or ground state is in some doubt; see the notes after the results.", "structure": {"cell": {"a": 3.724, "b": 13.394, "c": 7.729}, "sites": [["Y", "2a", 0, 0, 0], ["Y", "4d", 0, 0.2006, 0.3965], ["Ru", "2a", 0, 0, 0.5891], ["Pt", "4e", 0.5, 0.1666, 0.0981], ["In", "4e", 0.5, 0.1309, 0.7294], ["Sn", "2b", 0.5, 0, 0.3351]], "relaxed_in": "r²SCAN", "starting_structure": "a calculated one from the Open Quantum Materials Database"}, "values": {"sites": {"Sn": {"isomer_shift_mm_per_s": 1.69, "quadrupole_splitting_mm_per_s": 0.18, "Vzz_1e21_V_per_m2": -2.04, "asymmetry": 0.69, "Vzz_axis": "along c", "contact_hyperfine_field_T": null}}}, "ground_state": {"method": "r²SCAN", "program": "dft", "energy_above_hull_meV_per_atom": 10, "magnetic_order": "antiferromagnetic", "kind_of_order_is_decided_in_this_method": false}, "notes_on_the_results": {"notes": ["At Sn, a coarser mesh of k-points changes the quadrupole splitting by 0.01 mm/s.", "At Sn the calculation gives a contact hyperfine field of size 0.9 T.", "By Löwdin's projections, Sn's valence shell holds 1.32 s and 2.91 p electrons, of which the p orbital along the axis of Vzz holds 0.95 electrons, and the two across it 0.98 each on average. These counts move charge from anions to cations, so they compare only between sites with like neighbours, and to about 0.03 electron. In our tests an imbalance of under 0.2 electron followed the gradient poorly. In a few test crystals an s electron was worth about +3.6 mm/s of shift, and a p electron −0.4.", "The remaining notes are on the crystal's structure and ground state.", "The magnetic order is undecided, since the lowest states are too close to rank with confidence."]}, "run_times": {"this_property": ["r²SCAN single point with electric field gradients, 2 runs (18 atoms, spin-polarised): 1.8 min (224 k-points) and 2.8 min (504 k-points) on 16 vCPUs (AMD EPYC).", "r²SCAN single point (18 atoms, 264 k-points, spin-polarised): 3.1 min on 16 vCPUs (AMD EPYC).", "Together these used 2.0 vCPU-hours."]}}